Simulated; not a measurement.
{"formula": "MgAg6Sn2", "space_group": "P4_2/mnm", "property": "electric field gradients and quadrupole couplings", "method": {"name": "r²SCAN", "program": "dft", "known_error": "In our tests on 74 crystals, 83 quadrupole couplings of various elements lay typically 10% from the measured ones, and within 25% four times in five, though small ones can be far off."}, "notes": ["Spin–orbit coupling is left out, which can move the gradients at and beside Sn. In our tests it moved some heavy elements' by next to nothing, and Bi's in Bi₂Se₃ by over half.", "The remaining notes are on the crystal's structure and ground state.", "r²SCAN puts grey tin, the reference for Sn, about 0.1 eV per atom too far below white tin, the metal (against the real difference in Mehl et al., arXiv:2010.07168). So a metal's formation energy can be about 0.1 eV too high for each Sn atom, as our fit to measured intermetallics also finds, with a wide scatter. That changes its energy above the hull only where elemental Sn is a competing phase."], "caution": "Some of these results are doubtful; see the notes after them.", "structure": {"cell": {"a": 8.924, "c": 4.266}, "sites": [["Mg", "2a", 0, 0, 0], ["Ag", "4f", 0.3351, 0.3351, 0], ["Ag", "8i", -0.0001, 0.3354, 0], ["Sn", "4g", 0.3286, 0.6714, 0]], "relaxed_in": "r²SCAN", "starting_structure": "a calculated one from the Alexandria database"}, "values": {"sites": null}, "ground_state": {"method": "r²SCAN", "program": "dft", "energy_above_hull_meV_per_atom": 45, "magnetic_order": "none"}, "notes_on_the_results": {"notes": ["The gradients are for atoms at rest. Vzz is the tensor's principal value of largest size, in 10²¹ V/m², and η its asymmetry. C_Q is the size of eQVzz/h, for ²⁵Mg, which has spin 5/2 and Q = +199 mb (Stone, IAEA, INDC(NDS)-0833, 2021). A site's number counts its element's sites in the structure's order. None is given as a value, since a gradient at Mg didn't settle.", "The gradient at Mg didn't settle, since its Vzz of about −0.08 changes by 0.05 on a coarser mesh of k-points.", "Vzz at other sites: Ag1 −0.40, Ag2 −0.68, Sn +3.66. Vzz at Ag2 is unsure, since it changes much with the k-points.", "At another element's site that isn't called unsure, a coarser mesh of k-points may change the gradient by up to a quarter, or by 0.04 × 10²¹ V/m² where it is small."]}, "run_times": {"this_property": ["r²SCAN single point with electric field gradients (18 atoms, 550 k-points): 15 s on 16 vCPUs (AMD EPYC).", "r²SCAN single point with electric field gradients (18 atoms, 252 k-points): 23 s on 4 vCPUs (AMD EPYC).", "Together these used 5.5 vCPU-minutes."]}}